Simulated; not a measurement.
{"material": "amorphous Ti₀.₈Ho₀.₂O₁.₁₆N₀.₅ on 4H-SiC", "family": "amorphous insulators on GaN and silicon carbide", "design": {"channel": "4H-SiC", "host": "Ti", "guest": "Ho", "share": 0.2, "nitrogen": 0.3}, "what": "one periodic stack of amorphous Ti₀.₈Ho₀.₂O₁.₁₆N₀.₅ and 4H-SiC(0001), with two interfaces", "formula": "Ho8Ti30C120H24N22O51Si120", "method": "Quenched from the melt with the learned potential PET-MAD, and partly relaxed in r²SCAN (our DFT code) with the channel's inner planes held. The barriers use this stack's line-up, HSE06 edges for the channel, and dielectric-dependent PBE0 edges for the vibrating glass. The channel is two mirrored halves, whose backs are capped with hydrogen and face each other across a gap.", "check_against_measurements": {"summary": "Barriers for holes were compared with 18 photoemission values from three groups, mostly of simple oxides on GaN. A change of insulator within one group's values was 0.63 eV off, against 1.03 eV for predicting no change, but among the metal oxides alone it was hardly better than predicting no change. Barriers for electrons failed the same check (1.6 eV off, no better than no change), and oxynitrides, the interface's own dipole and the other properties are unchecked.", "properties": {"barrier for holes": {"bar": "missed, with an error in a change of 0.63 eV, where 0.5 was allowed and predicting no change gives 1.03", "least_change_taken_as_resolved": "0.65 eV"}}, "failed": {"barrier for electrons": "an error in a change of 1.63 eV, against a bar of 0.50 and 1.60 for predicting no change"}}, "known_limit": "Against 12 measured cases on GaN and SiC, ten of this method's conduction edges were within about 0.8 eV, as often high as low. MgO's was about 3 eV too low, and that of an oxide of Al and Ti 1.5 eV too high. So a change in the barrier for electrons between insulators was no better than predicting none. Where our DFT code holds a lanthanide's 4f shell in the core, it uses pslibrary's PAW files with an added f projector. That projector was set by agreement with VASP, so a repeat in VASP isn't wholly independent.", "caveats": ["The learned potential treated Ho as Y. DFT has Ho with its 4f shell in the core, so the edges leave out any 4f levels.", "By our own rule, a cell is partly crystallised if its cations' strongest Bragg peak is over half a perfect crystal's. Glassy ones have 0.15 to 0.4 of it, and some lie between.", "The hybrid's gaps of these glasses can miss those of real films by about 2 eV either way. Silica's is 9.9 eV against a measured 8.9 (Afanas'ev and Stesmans, 2000), and MgO's barriers on GaN are 2.3 eV for holes and 0.1 for electrons, against a measured 1.2 and 2.8 (Supardan and colleagues, 2019)."], "quench_ps": 13.8, "partly_crystallised": false, "strongest_bragg_peak_of_the_cations": 0.267, "barriers_ev": {"electrons": -0.842, "holes": 1.07}, "r2scan_gap_at_one_k_point_ev": 1.715, "largest_force_left_ev_angstrom": 0.054, "structure_from_learned_potential": {"lattice_angstrom": [[9.228, 5.328, 0.0], [-9.228, 5.328, 0.0], [0.0, 0.0, 43.567]], "sites_fractional": [["Si", 0.0058, 0.5032, 0.6306], ["Si", 0.1681, 0.8298, 0.6276], ["Si", 0.0036, 0.9991, 0.6287], ["Si", 0.165, 0.3315, 0.6294], ["Si", 0.3338, 0.6678, 0.6256], ["Si", 0.3327, 0.1648, 0.6299], ["Si", 0.4983, 0.5011, 0.6297], ["Si", 0.666, 0.8352, 0.6291], ["Si", 0.5013, 0.0047, 0.6289], ["Si", 0.6699, 0.3359, 0.63], ["Si", 0.8316, 0.6662, 0.6287], ["Si", 0.8344, 0.1682, 0.632], ["C", 0.1668, 0.6651, 0.6128], ["C", 0.3342, 0.001, 0.6144], ["C", 0.1683, 0.1657, 0.6145], ["C", 0.3328, 0.4989, 0.614], ["C", 0.5022, 0.8379, 0.614], ["C", 0.5, 0.3333, 0.6157], ["C", 0.6652, 0.6684, 0.6145], ["C", 0.8353, 0.0014, 0.6161], ["C", 0.6695, 0.1692, 0.6152], ["C", 0.8364, 0.5011, 0.6153], ["C", 0.0002, 0.8318, 0.6144], ["C", 0.9985, 0.333, 0.6156], ["Si", 0.1659, 0.6658, 0.5705], ["Si", 0.3337, 0.0006, 0.5712], ["Si", 0.1671, 0.1664, 0.5714], ["Si", 0.333, 0.4992, 0.5711], ["Si", 0.5007, 0.8346, 0.5709], ["Si", 0.4998, 0.3332, 0.5719], ["Si", 0.6661, 0.6669, 0.5714], ["Si", 0.8338, 0.0006, 0.5719], ["Si", 0.6676, 0.1675, 0.5717], ["Si", 0.834, 0.4999, 0.5718], ["Si", 0.9998, 0.8329, 0.5712], ["Si", 0.9991, 0.3331, 0.5721], ["C", 0.1667, 0.5, 0.5569], ["C", 0.3333, 0.8333, 0.5569], ["C", 0.1667, 1.0, 0.5569], ["C", 0.3333, 0.3333, 0.5569], ["C", 0.5, 0.6667, 0.5569], ["C", 0.5, 0.1667, 0.5569], ["C", 0.6667, 0.5, 0.5569], ["C", 0.8333, 0.8333, 0.5569], ["C", 0.6667, 1.0, 0.5569], ["C", 0.8333, 0.3333, 0.5569], ["C", 0.0, 0.6667, 0.5569], ["C", 0.0, 0.1667, 0.5569], ["Si", 0.1667, 0.5, 0.5134], ["Si", 0.3333, 0.8333, 0.5134], ["Si", 0.1667, 1.0, 0.5134], ["Si", 0.3333, 0.3333, 0.5134], ["Si", 0.5, 0.6667, 0.5134], ["Si", 0.5, 0.1667, 0.5134], ["Si", 0.6667, 0.5, 0.5134], ["Si", 0.8333, 0.8333, 0.5134], ["Si", 0.6667, 1.0, 0.5134], ["Si", 0.8333, 0.3333, 0.5134], ["Si", 0.0, 0.6667, 0.5134], ["Si", 0.0, 0.1667, 0.5134], ["C", 0.1667, 0.6667, 0.499], ["C", 0.3333, 0.0, 0.499], ["C", 0.1667, 0.1667, 0.499], ["C", 0.3333, 0.5, 0.499], ["C", 0.5, 0.8333, 0.499], ["C", 0.5, 0.3333, 0.499], ["C", 0.6667, 0.6667, 0.499], ["C", 0.8333, 0.0, 0.499], ["C", 0.6667, 0.1667, 0.499], ["C", 0.8333, 0.5, 0.499], ["C", 0.0, 0.8333, 0.499], ["C", 0.0, 0.3333, 0.499], ["Si", 0.1667, 0.6667, 0.4556], ["Si", 0.3333, 0.0, 0.4556], ["Si", 0.1667, 0.1667, 0.4556], ["Si", 0.3333, 0.5, 0.4556], ["Si", 0.5, 0.8333, 0.4556], ["Si", 0.5, 0.3333, 0.4556], ["Si", 0.6667, 0.6667, 0.4556], ["Si", 0.8333, 0.0, 0.4556], ["Si", 0.6667, 0.1667, 0.4556], ["Si", 0.8333, 0.5, 0.4556], ["Si", 0.0, 0.8333, 0.4556], ["Si", 0.0, 0.3333, 0.4556], ["C", 1.0, 0.5, 0.4413], ["C", 0.1667, 0.8333, 0.4413], ["C", 0.0, 0.0, 0.4413], ["C", 0.1667, 0.3333, 0.4413], ["C", 0.3333, 0.6667, 0.4413], ["C", 0.3333, 0.1667, 0.4413], ["C", 0.5, 0.5, 0.4413], ["C", 0.6667, 0.8333, 0.4413], ["C", 0.5, 1.0, 0.4413], ["C", 0.6667, 0.3333, 0.4413], ["C", 0.8333, 0.6667, 0.4413], ["C", 0.8333, 0.1667, 0.4413], ["Si", 1.0, 0.5, 0.3978], ["Si", 0.1667, 0.8333, 0.3978], ["Si", 0.0, 0.0, 0.3978], ["Si", 0.1667, 0.3333, 0.3978], ["Si", 0.3333, 0.6667, 0.3978], ["Si", 0.3333, 0.1667, 0.3978], ["Si", 0.5, 0.5, 0.3978], ["Si", 0.6667, 0.8333, 0.3978], ["Si", 0.5, 1.0, 0.3978], ["Si", 0.6667, 0.3333, 0.3978], ["Si", 0.8333, 0.6667, 0.3978], ["Si", 0.8333, 0.1667, 0.3978], ["C", 0.1667, 0.6667, 0.3834], ["C", 0.3333, 0.0, 0.3834], ["C", 0.1667, 0.1667, 0.3834], ["C", 0.3333, 0.5, 0.3834], ["C", 0.5, 0.8333, 0.3834], ["C", 0.5, 0.3333, 0.3834], ["C", 0.6667, 0.6667, 0.3834], ["C", 0.8333, 0.0, 0.3834], ["C", 0.6667, 0.1667, 0.3834], ["C", 0.8333, 0.5, 0.3834], ["C", 0.0, 0.8333, 0.3834], ["C", 0.0, 0.3333, 0.3834], ["H", 0.1667, 0.6667, 0.3588], ["H", 0.3333, 0.0, 0.3588], ["H", 0.1667, 0.1667, 0.3588], ["H", 0.3333, 0.5, 0.3588], ["H", 0.5, 0.8333, 0.3588], ["H", 0.5, 0.3333, 0.3588], ["H", 0.6667, 0.6667, 0.3588], ["H", 0.8333, 0.0, 0.3588], ["H", 0.6667, 0.1667, 0.3588], ["H", 0.8333, 0.5, 0.3588], ["H", 0.0, 0.8333, 0.3588], ["H", 0.0, 0.3333, 0.3588], ["Si", 0.0017, 0.5028, 0.9991], ["Si", 0.1634, 0.8335, 0.0003], ["Si", 0.9998, 0.9991, 0.9994], ["Si", 0.1651, 0.3343, 0.0002], ["Si", 0.3328, 0.6692, 1.0], ["Si", 0.3315, 0.1671, 0.0013], ["Si", 0.4997, 0.5029, 0.0002], ["Si", 0.6659, 0.8438, 0.0002], ["Si", 0.493, 0.9988, 0.0007], ["Si", 0.6666, 0.3373, 0.9984], ["Si", 0.831, 0.6693, 0.9973], ["Si", 0.8373, 0.1729, 0.0009], ["C", 0.1652, 0.6684, 0.0144], ["C", 0.3284, 0.0002, 0.0153], ["C", 0.1651, 0.1676, 0.0141], ["C", 0.3326, 0.5006, 0.014], ["C", 0.4978, 0.8356, 0.0152], ["C", 0.4998, 0.3354, 0.0142], ["C", 0.6662, 0.6717, 0.0131], ["C", 0.8361, 0.0052, 0.0144], ["C", 0.6656, 0.1687, 0.0133], ["C", 0.8332, 0.5031, 0.0129], ["C", 0.9966, 0.8318, 0.0142], ["C", 0.0017, 0.3382, 0.015], ["Si", 0.1661, 0.6669, 0.0577], ["Si", 0.3321, 0.9996, 0.0582], ["Si", 0.1661, 0.1666, 0.0577], ["Si", 0.3333, 0.5001, 0.0576], ["Si", 0.4995, 0.8336, 0.058], ["Si", 0.5003, 0.3338, 0.0577], ["Si", 0.667, 0.6676, 0.0572], ["Si", 0.834, 0.0009, 0.0577], ["Si", 0.6666, 0.1673, 0.0573], ["Si", 0.8335, 0.5009, 0.057], ["Si", 0.999, 0.8325, 0.0575], ["Si", 0.0004, 0.3345, 0.058], ["C", 0.1667, 0.5, 0.0721], ["C", 0.3333, 0.8333, 0.0721], ["C", 0.1667, 1.0, 0.0721], ["C", 0.3333, 0.3333, 0.0721], ["C", 0.5, 0.6667, 0.0721], ["C", 0.5, 0.1667, 0.0721], ["C", 0.6667, 0.5, 0.0721], ["C", 0.8333, 0.8333, 0.0721], ["C", 0.6667, 1.0, 0.0721], ["C", 0.8333, 0.3333, 0.0721], ["C", 0.0, 0.6667, 0.0721], ["C", 0.0, 0.1667, 0.0721], ["Si", 0.1667, 0.5, 0.1156], ["Si", 0.3333, 0.8333, 0.1156], ["Si", 0.1667, 1.0, 0.1156], ["Si", 0.3333, 0.3333, 0.1156], ["Si", 0.5, 0.6667, 0.1156], ["Si", 0.5, 0.1667, 0.1156], ["Si", 0.6667, 0.5, 0.1156], ["Si", 0.8333, 0.8333, 0.1156], ["Si", 0.6667, 1.0, 0.1156], ["Si", 0.8333, 0.3333, 0.1156], ["Si", 0.0, 0.6667, 0.1156], ["Si", 0.0, 0.1667, 0.1156], ["C", 0.1667, 0.6667, 0.1301], ["C", 0.3333, 0.0, 0.1301], ["C", 0.1667, 0.1667, 0.1301], ["C", 0.3333, 0.5, 0.1301], ["C", 0.5, 0.8333, 0.1301], ["C", 0.5, 0.3333, 0.1301], ["C", 0.6667, 0.6667, 0.1301], ["C", 0.8333, 0.0, 0.1301], ["C", 0.6667, 0.1667, 0.1301], ["C", 0.8333, 0.5, 0.1301], ["C", 0.0, 0.8333, 0.1301], ["C", 0.0, 0.3333, 0.1301], ["Si", 0.1667, 0.6667, 0.1734], ["Si", 0.3333, 0.0, 0.1734], ["Si", 0.1667, 0.1667, 0.1734], ["Si", 0.3333, 0.5, 0.1734], ["Si", 0.5, 0.8333, 0.1734], ["Si", 0.5, 0.3333, 0.1734], ["Si", 0.6667, 0.6667, 0.1734], ["Si", 0.8333, 0.0, 0.1734], ["Si", 0.6667, 0.1667, 0.1734], ["Si", 0.8333, 0.5, 0.1734], ["Si", 0.0, 0.8333, 0.1734], ["Si", 0.0, 0.3333, 0.1734], ["C", 1.0, 0.5, 0.1877], ["C", 0.1667, 0.8333, 0.1877], ["C", 0.0, 0.0, 0.1877], ["C", 0.1667, 0.3333, 0.1877], ["C", 0.3333, 0.6667, 0.1877], ["C", 0.3333, 0.1667, 0.1877], ["C", 0.5, 0.5, 0.1877], ["C", 0.6667, 0.8333, 0.1877], ["C", 0.5, 1.0, 0.1877], ["C", 0.6667, 0.3333, 0.1877], ["C", 0.8333, 0.6667, 0.1877], ["C", 0.8333, 0.1667, 0.1877], ["Si", 1.0, 0.5, 0.2312], ["Si", 0.1667, 0.8333, 0.2312], ["Si", 0.0, 0.0, 0.2312], ["Si", 0.1667, 0.3333, 0.2312], ["Si", 0.3333, 0.6667, 0.2312], ["Si", 0.3333, 0.1667, 0.2312], ["Si", 0.5, 0.5, 0.2312], ["Si", 0.6667, 0.8333, 0.2312], ["Si", 0.5, 1.0, 0.2312], ["Si", 0.6667, 0.3333, 0.2312], ["Si", 0.8333, 0.6667, 0.2312], ["Si", 0.8333, 0.1667, 0.2312], ["C", 0.1667, 0.6667, 0.2456], ["C", 0.3333, 0.0, 0.2456], ["C", 0.1667, 0.1667, 0.2456], ["C", 0.3333, 0.5, 0.2456], ["C", 0.5, 0.8333, 0.2456], ["C", 0.5, 0.3333, 0.2456], ["C", 0.6667, 0.6667, 0.2456], ["C", 0.8333, 0.0, 0.2456], ["C", 0.6667, 0.1667, 0.2456], ["C", 0.8333, 0.5, 0.2456], ["C", 0.0, 0.8333, 0.2456], ["C", 0.0, 0.3333, 0.2456], ["H", 0.1667, 0.6667, 0.2702], ["H", 0.3333, 0.0, 0.2702], ["H", 0.1667, 0.1667, 0.2702], ["H", 0.3333, 0.5, 0.2702], ["H", 0.5, 0.8333, 0.2702], ["H", 0.5, 0.3333, 0.2702], ["H", 0.6667, 0.6667, 0.2702], ["H", 0.8333, 0.0, 0.2702], ["H", 0.6667, 0.1667, 0.2702], ["H", 0.8333, 0.5, 0.2702], ["H", 0.0, 0.8333, 0.2702], ["H", 0.0, 0.3333, 0.2702], ["N", 0.8061, 0.5431, 0.7249], ["N", 0.4508, 0.3857, 0.9018], ["Ho", 0.8658, 0.8706, 0.8099], ["Ti", 0.5135, 0.1883, 0.6969], ["N", 0.4724, 0.8243, 0.7159], ["Ti", 0.0375, 0.0657, 0.8921], ["O", 0.5031, 0.4979, 0.9618], ["Ti", 0.7108, 0.6044, 0.7545], ["O", 0.1118, 0.3011, 0.804], ["O", 0.2108, 0.254, 0.871], ["O", 0.3028, 0.5341, 0.7112], ["Ti", 0.1763, 0.5952, 0.7723], ["N", 0.6448, 0.8314, 0.8458], ["O", 0.8243, 0.1612, 0.6698], ["O", 0.5096, 0.3382, 0.7156], ["N", 0.6667, 0.3513, 0.9581], ["O", 0.0147, 0.9904, 0.6664], ["N", 0.4031, 0.0853, 0.7845], ["N", 0.4679, 0.9949, 0.9621], ["Ti", 0.4097, 0.057, 0.8273], ["O", 0.3806, 0.8862, 0.8468], ["N", 0.0057, 0.4985, 0.9583], ["N", 0.8689, 0.8833, 0.9047], ["O", 0.8513, 0.0609, 0.7873], ["N", 0.8929, 0.6969, 0.7761], ["Ho", 0.9059, 0.2933, 0.8127], ["O", 0.4698, 0.1544, 0.914], ["Ti", 0.3652, 0.9339, 0.7541], ["Ti", 0.3659, 0.2012, 0.8829], ["Ti", 0.7655, 0.9803, 0.8708], ["O", 0.3012, 0.8299, 0.91], ["N", 0.3583, 0.5786, 0.8514], ["N", 0.668, 0.3419, 0.6699], ["Ho", 0.1596, 0.8324, 0.8721], ["O", 0.8092, 0.6547, 0.6657], ["O", 0.729, 0.6156, 0.827], ["O", 0.6208, 0.9509, 0.897], ["Ti", 0.189, 0.6566, 0.6916], ["Ti", 0.4675, 0.775, 0.8665], ["O", 0.7797, 0.1605, 0.8542], ["O", 0.1978, 0.8069, 0.7205], ["O", 0.0041, 0.9838, 0.9623], ["Ti", 0.4059, 0.267, 0.7768], ["O", 0.0085, 0.7668, 0.8344], ["Ti", 0.1727, 0.9392, 0.6952], ["Ho", 0.6408, 0.7126, 0.9319], ["O", 0.6522, 0.8406, 0.6674], ["N", 0.3693, 0.3079, 0.8156], ["Ti", 0.3264, 0.984, 0.9369], ["Ti", 0.1783, 0.1931, 0.8264], ["Ti", 0.0618, 0.1843, 0.7652], ["Ti", 0.9989, 0.6989, 0.7406], ["Ti", 0.5274, 0.758, 0.7543], ["O", 0.9408, 0.2592, 0.7488], ["Ti", 0.7285, 0.2915, 0.8687], ["Ti", 0.6257, 0.9737, 0.6954], ["Ti", 0.738, 0.1016, 0.7608], ["O", 0.852, 0.1915, 0.9631], ["Ti", 0.9206, 0.9673, 0.7045], ["N", 0.1783, 0.8191, 0.6662], ["Ho", 0.2862, 0.3164, 0.7029], ["O", 0.1616, 0.3189, 0.6657], ["O", 0.3462, 0.0597, 0.7212], ["N", 0.8084, 0.3457, 0.9074], ["O", 0.9649, 0.037, 0.8507], ["O", 0.8356, 0.4305, 0.8419], ["O", 0.2506, 0.0496, 0.845], ["O", 0.6658, 0.8673, 0.9633], ["N", 0.8304, 0.6733, 0.9566], ["O", 0.9993, 0.6794, 0.9107], ["O", 0.665, 0.7455, 0.7792], ["Ho", 0.8835, 0.3586, 0.7065], ["O", 0.6491, 0.1481, 0.7193], ["O", 0.3364, 0.1694, 0.9629], ["O", 0.1641, 0.4798, 0.9097], ["O", 0.0736, 0.5527, 0.733], ["O", 0.147, 0.3231, 0.9623], ["O", 0.5752, 0.449, 0.7755], ["O", 0.6015, 0.6528, 0.7242], ["O", 0.0664, 0.1292, 0.722], ["O", 0.7624, 0.9725, 0.7243], ["O", 0.5117, 0.0233, 0.6669], ["O", 0.0906, 0.0587, 0.7923], ["Ti", 0.6722, 0.5057, 0.6901], ["O", 0.4561, 0.6626, 0.9031], ["Ti", 0.4707, 0.6505, 0.6923], ["Ti", 0.9796, 0.8393, 0.9337], ["N", 0.4985, 0.5104, 0.6692], ["O", 0.5264, 0.2082, 0.856], ["O", 0.7175, 0.222, 0.7842], ["O", 0.3739, 0.6214, 0.7765], ["N", 0.1779, 0.0149, 0.9051], ["Ti", 0.1971, 0.6522, 0.9347], ["Ho", 0.6629, 0.1167, 0.9334], ["Ho", 0.5092, 0.5674, 0.8149], ["O", 0.3405, 0.6771, 0.6631], ["O", 0.1598, 0.835, 0.9615], ["O", 0.2664, 0.2922, 0.7558], ["N", 0.982, 0.8469, 0.7184], ["N", 0.22, 0.7789, 0.7747], ["Ti", 0.4909, 0.3285, 0.9418], ["O", 0.5442, 0.9323, 0.7694], ["Ti", 0.3255, 0.478, 0.8872], ["O", 0.9604, 0.1766, 0.9078], ["Ti", 0.018, 0.3256, 0.9355], ["Ti", 0.8873, 0.6021, 0.8163], ["Ti", 0.8602, 0.5083, 0.9347], ["N", 0.3211, 0.6644, 0.9615], ["N", 0.0305, 0.5179, 0.67], ["O", 0.3292, 0.1515, 0.6686], ["O", 0.0192, 0.5217, 0.7981]]}, "structure_after_r2scan": {"lattice_angstrom": [[9.228, 5.328, 0.0], [-9.228, 5.328, 0.0], [0.0, 0.0, 43.567]], "sites_fractional": [["Si", 0.0035, 0.5007, 0.63], ["Si", 0.1672, 0.8286, 0.6274], ["Si", 0.0036, 0.9976, 0.6289], ["Si", 0.1648, 0.3303, 0.6299], ["Si", 0.3331, 0.6653, 0.6263], ["Si", 0.3325, 0.1634, 0.6299], ["Si", 0.4982, 0.4993, 0.6296], ["Si", 0.6658, 0.8332, 0.629], ["Si", 0.5012, 0.0027, 0.6288], ["Si", 0.6696, 0.334, 0.6298], ["Si", 0.8307, 0.6643, 0.6285], ["Si", 0.8342, 0.1666, 0.6318], ["C", 0.167, 0.6641, 0.6131], ["C", 0.3339, 0.9996, 0.6146], ["C", 0.168, 0.1648, 0.6149], ["C", 0.3322, 0.4975, 0.6143], ["C", 0.501, 0.8353, 0.6145], ["C", 0.4999, 0.3317, 0.6158], ["C", 0.665, 0.6669, 0.6146], ["C", 0.8353, 0.9999, 0.6164], ["C", 0.669, 0.1672, 0.6152], ["C", 0.8352, 0.4998, 0.615], ["C", 0.9993, 0.8303, 0.6145], ["C", 0.9988, 0.3314, 0.6156], ["Si", 0.1661, 0.6656, 0.5706], ["Si", 0.3336, 0.0003, 0.5712], ["Si", 0.1671, 0.1664, 0.5715], ["Si", 0.3329, 0.499, 0.5712], ["Si", 0.5004, 0.834, 0.5711], ["Si", 0.4997, 0.3328, 0.5718], ["Si", 0.666, 0.6667, 0.5713], ["Si", 0.8338, 0.0003, 0.5719], ["Si", 0.6676, 0.1672, 0.5717], ["Si", 0.8338, 0.4995, 0.5716], ["Si", 0.9996, 0.8325, 0.5712], ["Si", 0.9993, 0.3328, 0.572], ["C", 0.1667, 0.5, 0.5569], ["C", 0.3333, 0.8333, 0.5569], ["C", 0.1667, 1.0, 0.5569], ["C", 0.3333, 0.3333, 0.5569], ["C", 0.5, 0.6667, 0.5569], ["C", 0.5, 0.1667, 0.5569], ["C", 0.6667, 0.5, 0.5569], ["C", 0.8333, 0.8333, 0.5569], ["C", 0.6667, 1.0, 0.5569], ["C", 0.8333, 0.3333, 0.5569], ["C", 0.0, 0.6667, 0.5569], ["C", 0.0, 0.1667, 0.5569], ["Si", 0.1667, 0.5, 0.5134], ["Si", 0.3333, 0.8333, 0.5134], ["Si", 0.1667, 1.0, 0.5134], ["Si", 0.3333, 0.3333, 0.5134], ["Si", 0.5, 0.6667, 0.5134], ["Si", 0.5, 0.1667, 0.5134], ["Si", 0.6667, 0.5, 0.5134], ["Si", 0.8333, 0.8333, 0.5134], ["Si", 0.6667, 1.0, 0.5134], ["Si", 0.8333, 0.3333, 0.5134], ["Si", 0.0, 0.6667, 0.5134], ["Si", 0.0, 0.1667, 0.5134], ["C", 0.1667, 0.6667, 0.499], ["C", 0.3333, 0.0, 0.499], ["C", 0.1667, 0.1667, 0.499], ["C", 0.3333, 0.5, 0.499], ["C", 0.5, 0.8333, 0.499], ["C", 0.5, 0.3333, 0.499], ["C", 0.6667, 0.6667, 0.499], ["C", 0.8333, 0.0, 0.499], ["C", 0.6667, 0.1667, 0.499], ["C", 0.8333, 0.5, 0.499], ["C", 0.0, 0.8333, 0.499], ["C", 0.0, 0.3333, 0.499], ["Si", 0.1667, 0.6667, 0.4556], ["Si", 0.3333, 0.0, 0.4556], ["Si", 0.1667, 0.1667, 0.4556], ["Si", 0.3333, 0.5, 0.4556], ["Si", 0.5, 0.8333, 0.4556], ["Si", 0.5, 0.3333, 0.4556], ["Si", 0.6667, 0.6667, 0.4556], ["Si", 0.8333, 0.0, 0.4556], ["Si", 0.6667, 0.1667, 0.4556], ["Si", 0.8333, 0.5, 0.4556], ["Si", 0.0, 0.8333, 0.4556], ["Si", 0.0, 0.3333, 0.4556], ["C", 1.0, 0.5, 0.4413], ["C", 0.1667, 0.8333, 0.4413], ["C", 0.0, 0.0, 0.4413], ["C", 0.1667, 0.3333, 0.4413], ["C", 0.3333, 0.6667, 0.4413], ["C", 0.3333, 0.1667, 0.4413], ["C", 0.5, 0.5, 0.4413], ["C", 0.6667, 0.8333, 0.4413], ["C", 0.5, 1.0, 0.4413], ["C", 0.6667, 0.3333, 0.4413], ["C", 0.8333, 0.6667, 0.4413], ["C", 0.8333, 0.1667, 0.4413], ["Si", 1.0, 0.5, 0.3978], ["Si", 0.1667, 0.8333, 0.3978], ["Si", 0.0, 0.0, 0.3978], ["Si", 0.1667, 0.3333, 0.3978], ["Si", 0.3333, 0.6667, 0.3978], ["Si", 0.3333, 0.1667, 0.3978], ["Si", 0.5, 0.5, 0.3978], ["Si", 0.6667, 0.8333, 0.3978], ["Si", 0.5, 1.0, 0.3978], ["Si", 0.6667, 0.3333, 0.3978], ["Si", 0.8333, 0.6667, 0.3978], ["Si", 0.8333, 0.1667, 0.3978], ["C", 0.1667, 0.6667, 0.3834], ["C", 0.3333, 0.0, 0.3834], ["C", 0.1667, 0.1667, 0.3834], ["C", 0.3333, 0.5, 0.3834], ["C", 0.5, 0.8333, 0.3834], ["C", 0.5, 0.3333, 0.3834], ["C", 0.6667, 0.6667, 0.3834], ["C", 0.8333, 0.0, 0.3834], ["C", 0.6667, 0.1667, 0.3834], ["C", 0.8333, 0.5, 0.3834], ["C", 0.0, 0.8333, 0.3834], ["C", 0.0, 0.3333, 0.3834], ["H", 0.1667, 0.6667, 0.3588], ["H", 0.3333, 0.0, 0.3588], ["H", 0.1667, 0.1667, 0.3588], ["H", 0.3333, 0.5, 0.3588], ["H", 0.5, 0.8333, 0.3588], ["H", 0.5, 0.3333, 0.3588], ["H", 0.6667, 0.6667, 0.3588], ["H", 0.8333, 0.0, 0.3588], ["H", 0.6667, 0.1667, 0.3588], ["H", 0.8333, 0.5, 0.3588], ["H", 0.0, 0.8333, 0.3588], ["H", 0.0, 0.3333, 0.3588], ["Si", 0.0019, 0.5005, 0.9993], ["Si", 0.1643, 0.8327, 0.0006], ["Si", 0.0, 0.9973, 0.9996], ["Si", 0.1649, 0.332, 0.0004], ["Si", 0.3331, 0.6676, 1.0], ["Si", 0.3321, 0.1662, 0.0013], ["Si", 0.4998, 0.5016, 0.9997], ["Si", 0.666, 0.8409, 0.0002], ["Si", 0.4949, 0.9979, 0.0005], ["Si", 0.6675, 0.336, 0.9984], ["Si", 0.8313, 0.6672, 0.9974], ["Si", 0.8366, 0.1704, 0.0008], ["C", 0.1656, 0.6672, 0.0144], ["C", 0.3297, 0.9995, 0.0152], ["C", 0.1655, 0.1659, 0.0141], ["C", 0.3328, 0.4991, 0.0138], ["C", 0.4985, 0.8341, 0.0151], ["C", 0.5003, 0.3346, 0.0141], ["C", 0.6663, 0.6698, 0.013], ["C", 0.836, 0.0032, 0.0142], ["C", 0.6663, 0.1676, 0.0134], ["C", 0.834, 0.5017, 0.013], ["C", 0.9973, 0.8306, 0.0143], ["C", 0.0014, 0.3358, 0.015], ["Si", 0.1661, 0.6666, 0.0577], ["Si", 0.3324, 0.9996, 0.0581], ["Si", 0.1662, 0.1663, 0.0577], ["Si", 0.3333, 0.4997, 0.0575], ["Si", 0.4995, 0.8333, 0.0579], ["Si", 0.5003, 0.3336, 0.0576], ["Si", 0.6668, 0.6672, 0.0571], ["Si", 0.834, 0.0005, 0.0576], ["Si", 0.6665, 0.167, 0.0573], ["Si", 0.8336, 0.5005, 0.0571], ["Si", 0.999, 0.8321, 0.0576], ["Si", 0.0003, 0.3341, 0.058], ["C", 0.1667, 0.5, 0.0721], ["C", 0.3333, 0.8333, 0.0721], ["C", 0.1667, 1.0, 0.0721], ["C", 0.3333, 0.3333, 0.0721], ["C", 0.5, 0.6667, 0.0721], ["C", 0.5, 0.1667, 0.0721], ["C", 0.6667, 0.5, 0.0721], ["C", 0.8333, 0.8333, 0.0721], ["C", 0.6667, 1.0, 0.0721], ["C", 0.8333, 0.3333, 0.0721], ["C", 0.0, 0.6667, 0.0721], ["C", 0.0, 0.1667, 0.0721], ["Si", 0.1667, 0.5, 0.1156], ["Si", 0.3333, 0.8333, 0.1156], ["Si", 0.1667, 1.0, 0.1156], ["Si", 0.3333, 0.3333, 0.1156], ["Si", 0.5, 0.6667, 0.1156], ["Si", 0.5, 0.1667, 0.1156], ["Si", 0.6667, 0.5, 0.1156], ["Si", 0.8333, 0.8333, 0.1156], ["Si", 0.6667, 1.0, 0.1156], ["Si", 0.8333, 0.3333, 0.1156], ["Si", 0.0, 0.6667, 0.1156], ["Si", 0.0, 0.1667, 0.1156], ["C", 0.1667, 0.6667, 0.1301], ["C", 0.3333, 0.0, 0.1301], ["C", 0.1667, 0.1667, 0.1301], ["C", 0.3333, 0.5, 0.1301], ["C", 0.5, 0.8333, 0.1301], ["C", 0.5, 0.3333, 0.1301], ["C", 0.6667, 0.6667, 0.1301], ["C", 0.8333, 0.0, 0.1301], ["C", 0.6667, 0.1667, 0.1301], ["C", 0.8333, 0.5, 0.1301], ["C", 0.0, 0.8333, 0.1301], ["C", 0.0, 0.3333, 0.1301], ["Si", 0.1667, 0.6667, 0.1734], ["Si", 0.3333, 0.0, 0.1734], ["Si", 0.1667, 0.1667, 0.1734], ["Si", 0.3333, 0.5, 0.1734], ["Si", 0.5, 0.8333, 0.1734], ["Si", 0.5, 0.3333, 0.1734], ["Si", 0.6667, 0.6667, 0.1734], ["Si", 0.8333, 0.0, 0.1734], ["Si", 0.6667, 0.1667, 0.1734], ["Si", 0.8333, 0.5, 0.1734], ["Si", 0.0, 0.8333, 0.1734], ["Si", 0.0, 0.3333, 0.1734], ["C", 1.0, 0.5, 0.1877], ["C", 0.1667, 0.8333, 0.1877], ["C", 0.0, 0.0, 0.1877], ["C", 0.1667, 0.3333, 0.1877], ["C", 0.3333, 0.6667, 0.1877], ["C", 0.3333, 0.1667, 0.1877], ["C", 0.5, 0.5, 0.1877], ["C", 0.6667, 0.8333, 0.1877], ["C", 0.5, 1.0, 0.1877], ["C", 0.6667, 0.3333, 0.1877], ["C", 0.8333, 0.6667, 0.1877], ["C", 0.8333, 0.1667, 0.1877], ["Si", 1.0, 0.5, 0.2312], ["Si", 0.1667, 0.8333, 0.2312], ["Si", 0.0, 0.0, 0.2312], ["Si", 0.1667, 0.3333, 0.2312], ["Si", 0.3333, 0.6667, 0.2312], ["Si", 0.3333, 0.1667, 0.2312], ["Si", 0.5, 0.5, 0.2312], ["Si", 0.6667, 0.8333, 0.2312], ["Si", 0.5, 1.0, 0.2312], ["Si", 0.6667, 0.3333, 0.2312], ["Si", 0.8333, 0.6667, 0.2312], ["Si", 0.8333, 0.1667, 0.2312], ["C", 0.1667, 0.6667, 0.2456], ["C", 0.3333, 0.0, 0.2456], ["C", 0.1667, 0.1667, 0.2456], ["C", 0.3333, 0.5, 0.2456], ["C", 0.5, 0.8333, 0.2456], ["C", 0.5, 0.3333, 0.2456], ["C", 0.6667, 0.6667, 0.2456], ["C", 0.8333, 0.0, 0.2456], ["C", 0.6667, 0.1667, 0.2456], ["C", 0.8333, 0.5, 0.2456], ["C", 0.0, 0.8333, 0.2456], ["C", 0.0, 0.3333, 0.2456], ["H", 0.1667, 0.6667, 0.2702], ["H", 0.3333, 0.0, 0.2702], ["H", 0.1667, 0.1667, 0.2702], ["H", 0.3333, 0.5, 0.2702], ["H", 0.5, 0.8333, 0.2702], ["H", 0.5, 0.3333, 0.2702], ["H", 0.6667, 0.6667, 0.2702], ["H", 0.8333, 0.0, 0.2702], ["H", 0.6667, 0.1667, 0.2702], ["H", 0.8333, 0.5, 0.2702], ["H", 0.0, 0.8333, 0.2702], ["H", 0.0, 0.3333, 0.2702], ["N", 0.806, 0.5376, 0.7249], ["N", 0.4504, 0.3781, 0.9015], ["Ho", 0.8672, 0.8611, 0.8096], ["Ti", 0.5156, 0.1845, 0.6964], ["N", 0.4744, 0.8201, 0.7166], ["Ti", 0.0401, 0.0594, 0.892], ["O", 0.5053, 0.4966, 0.9613], ["Ti", 0.7102, 0.5969, 0.7541], ["O", 0.1135, 0.2905, 0.8037], ["O", 0.2119, 0.2438, 0.8707], ["O", 0.314, 0.5225, 0.7146], ["Ti", 0.1779, 0.582, 0.7704], ["N", 0.6453, 0.8214, 0.8453], ["O", 0.8246, 0.1608, 0.6698], ["O", 0.5116, 0.3337, 0.7156], ["N", 0.6686, 0.3488, 0.9582], ["O", 0.0177, 0.9881, 0.6668], ["N", 0.4028, 0.0728, 0.7848], ["N", 0.4733, 0.9948, 0.9618], ["Ti", 0.4103, 0.0442, 0.8271], ["O", 0.3788, 0.873, 0.8473], ["N", 0.0064, 0.4952, 0.9584], ["N", 0.8726, 0.8762, 0.9047], ["O", 0.8528, 0.0524, 0.7869], ["N", 0.8951, 0.6907, 0.7761], ["Ho", 0.9088, 0.2852, 0.8122], ["O", 0.4726, 0.1501, 0.914], ["Ti", 0.3675, 0.9249, 0.7531], ["Ti", 0.3695, 0.1931, 0.8827], ["Ti", 0.7672, 0.971, 0.87], ["O", 0.3027, 0.8249, 0.91], ["N", 0.3604, 0.5674, 0.8512], ["N", 0.6688, 0.3393, 0.67], ["Ho", 0.16, 0.8259, 0.8726], ["O", 0.8082, 0.6508, 0.6658], ["O", 0.732, 0.6074, 0.8266], ["O", 0.6279, 0.9362, 0.8983], ["Ti", 0.1792, 0.6562, 0.6898], ["Ti", 0.4683, 0.7629, 0.866], ["O", 0.7814, 0.1522, 0.8542], ["O", 0.1958, 0.8034, 0.7206], ["O", 0.0041, 0.9797, 0.9625], ["Ti", 0.4084, 0.2577, 0.7766], ["O", 0.0107, 0.7587, 0.8346], ["Ti", 0.1744, 0.9389, 0.6956], ["Ho", 0.643, 0.7123, 0.9309], ["O", 0.6526, 0.8373, 0.6676], ["N", 0.371, 0.2974, 0.8155], ["Ti", 0.3296, 0.9792, 0.9369], ["Ti", 0.1789, 0.1817, 0.826], ["Ti", 0.0607, 0.174, 0.765], ["Ti", 0.9965, 0.69, 0.7402], ["Ti", 0.5283, 0.7502, 0.7547], ["O", 0.9422, 0.2534, 0.7495], ["Ti", 0.7322, 0.2855, 0.8679], ["Ti", 0.6256, 0.9677, 0.695], ["Ti", 0.739, 0.0969, 0.7609], ["O", 0.849, 0.1877, 0.9629], ["Ti", 0.9189, 0.9612, 0.7042], ["N", 0.1746, 0.8156, 0.6664], ["Ho", 0.2877, 0.3089, 0.7027], ["O", 0.1629, 0.3196, 0.6665], ["O", 0.3488, 0.0549, 0.7215], ["N", 0.8087, 0.3405, 0.907], ["O", 0.9636, 0.0258, 0.8507], ["O", 0.8432, 0.4236, 0.8412], ["O", 0.2531, 0.0393, 0.8454], ["O", 0.6657, 0.8605, 0.9632], ["N", 0.8315, 0.6682, 0.9567], ["O", 0.0029, 0.6742, 0.9112], ["O", 0.666, 0.7364, 0.78], ["Ho", 0.8817, 0.3495, 0.7052], ["O", 0.6497, 0.1432, 0.7196], ["O", 0.3385, 0.1675, 0.9629], ["O", 0.1643, 0.4726, 0.9097], ["O", 0.0724, 0.547, 0.7313], ["O", 0.1477, 0.3192, 0.9625], ["O", 0.5759, 0.4408, 0.7754], ["O", 0.6084, 0.6507, 0.724], ["O", 0.0662, 0.1239, 0.7214], ["O", 0.7645, 0.9698, 0.724], ["O", 0.511, 0.0189, 0.6672], ["O", 0.0887, 0.0465, 0.7928], ["Ti", 0.671, 0.5027, 0.6898], ["O", 0.4538, 0.6518, 0.903], ["Ti", 0.4678, 0.6414, 0.6929], ["Ti", 0.9806, 0.8342, 0.9346], ["N", 0.4977, 0.5052, 0.6694], ["O", 0.529, 0.1973, 0.8559], ["O", 0.7179, 0.2135, 0.7855], ["O", 0.3771, 0.6101, 0.7771], ["N", 0.1817, 0.0102, 0.9056], ["Ti", 0.1978, 0.6466, 0.9342], ["Ho", 0.6651, 0.1086, 0.9324], ["Ho", 0.5121, 0.5581, 0.8141], ["O", 0.3348, 0.6679, 0.6643], ["O", 0.1625, 0.8345, 0.9617], ["O", 0.266, 0.2759, 0.7557], ["N", 0.9839, 0.8445, 0.7191], ["N", 0.2273, 0.7663, 0.7738], ["Ti", 0.4934, 0.3247, 0.9418], ["O", 0.5466, 0.9249, 0.7698], ["Ti", 0.3241, 0.4671, 0.8873], ["O", 0.9649, 0.1714, 0.9083], ["Ti", 0.0191, 0.3198, 0.9357], ["Ti", 0.891, 0.5956, 0.8158], ["Ti", 0.862, 0.5036, 0.9346], ["N", 0.3208, 0.6625, 0.9613], ["N", 0.0225, 0.5129, 0.6696], ["O", 0.33, 0.1493, 0.6689], ["O", 0.0209, 0.5111, 0.7963]]}, "definitions": "The barrier for holes is the channel's valence edge less the insulator's, and that for electrons is the insulator's conduction edge less the channel's. By our own rule, the glass's valence edge passes over one filled level for every 20 anions, which in oxides usually puts it 0.2 to 0.7 eV under the highest, and with nitrogen can put it further. Its conduction edge passes over up to as many empty levels that are spread over fewer than ten atoms.", "run_times": ["r²SCAN and HSE06 on the channel's crystal in our DFT code (8 atoms): 8 s on 16 vCPUs (Intel Xeon).", "melt, quench and vibrations of the glass with PET-MAD, 6 runs (106 atoms): 894 to 1,368 s each on 4 vCPUs (AMD EPYC, Intel Xeon).", "r²SCAN relaxation of the glass in our DFT code, 6 runs (106 atoms): 441 to 1,061 s each on 16 vCPUs (AMD EPYC, Intel Xeon).", "levels of the glass in our DFT code, once with HSE06 and twice with dielectric-dependent PBE0, 6 runs (106 atoms): 370 to 602 s each on 16 vCPUs (AMD EPYC, Intel Xeon).", "melt and quench of the insulator on the channel with PET-MAD, 10 runs (279 atoms): 581 to 1,340 s each on 16 vCPUs (AMD EPYC, Intel Xeon).", "r²SCAN relaxation of the stack in our DFT code, 10 runs (375 atoms): 239 to 517 s each on 16 vCPUs (AMD EPYC, Intel Xeon)."]}